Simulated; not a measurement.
{"formula": "ScPdAgAu", "space_group": "I-4m2", "property": "Mössbauer parameters", "of": {"nucleus": "197Au"}, "method": {"name": "r²SCAN", "program": "dft", "known_error": "Those of linear gold(I) were 11 to 38% too small, and those of square-planar gold(III) up to 1.9 mm/s off, most of all where the measured one is near zero."}, "notes": ["Spin–orbit coupling is left out, which can move the gradients at and beside Au. In our tests it moved some heavy elements' by next to nothing, and Bi's in Bi₂Se₃ by over half.", "The line was fitted to shifts from −1.47 to +2.45 mm/s, so one outside that range may be further off."], "structure": {"cell": {"a": 4.072, "c": 8.201}, "sites": [["Sc", "2a", 0, 0, 0], ["Pd", "2c", 0, 0.5, 0.25], ["Ag", "2b", 0, 0, 0.5], ["Au", "2d", 0, 0.5, 0.75]], "relaxed_in": "r²SCAN", "starting_structure": "a calculated one from the Alexandria database"}, "values": {"sites": {"Au": {"isomer_shift_mm_per_s": null, "quadrupole_splitting_mm_per_s": 0.3, "Vzz_1e21_V_per_m2": 2.86, "asymmetry": 0, "Vzz_axis": "along c"}}}, "ground_state": {"method": "r²SCAN", "program": "dft", "energy_above_hull_meV_per_atom": 62, "magnetic_order": "none"}, "notes_on_the_results": {"notes": ["The parameters are for atoms at rest. Velocities are for the γ ray of 77.3 keV. The splitting has the sign of eQVzz, for the ground level's tabulated quadrupole moment Q of +547 mb (Stone, IAEA, INDC(NDS)-0833, 2021).", "At Au the isomer shift comes out as +3.44 mm/s.", "By Löwdin's projections in the DFT code, Au's d orbitals hold 9.64 electrons, and dxy + dx²−y² − (dxz + dyz)/2 − dz² is +0.01, with z along the axis of Vzz. These counts move charge from anions to cations, so they compare only between sites with like neighbours, and to about 0.03 electron. A positive imbalance makes Vzz more positive, but uneven p orbitals, which aren't counted, often outweigh it.", "The isomer shift is against a source in Pt, from the density at the nucleus by a straight line that is fitted to the measured shifts of 12 sites. It misses those by nearly a fifth of their range, so the shift isn't given as a value."]}, "run_times": {"this_property": ["r²SCAN single point with electric field gradients (4 atoms, 16,000 k-points): 2.8 min on 4 vCPUs (Intel Xeon).", "r²SCAN single point with electric field gradients on a coarser k-mesh as a check (4 atoms, 5,488 k-points): 69 s on 4 vCPUs (Intel Xeon).", "r²SCAN single point (4 atoms, 3,200 k-points): 31 s on 4 vCPUs (AMD EPYC).", "Together these used 18 vCPU-minutes."]}}